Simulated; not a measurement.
{"material": "amorphous Hf₈₀Lu₁₂Ti₈ oxide", "nominal_atomic_percent": {"Hf": 27.21, "Lu": 4.08, "O": 65.99, "Ti": 2.72}, "how_its_cells_were_made": "The learned potential PET-MAD-S 1.6 cooled 6 melts of about 100 atoms (starting temperature 4100 to 4500 K) at 91 to 290 K/ps, with its pressure corrected to DFT's, to 45% of their starting temperature, and then to 300 K in a few ps. VASP, in r²SCAN+rVV10 without spin, then relaxed each glass's atoms and volume at 0 K. Springs kept the hot anions from pairing. So fast a quench leaves more disorder than a real glass has, and the composition may really crystallise or unmix.", "cell": "Number 2 of 5. One cell's values scatter about the glass's.", "atoms_in_the_cell": {"Hf": 27, "Lu": 4, "O": 66, "Ti": 3}, "structure": {"method": "A learned potential's quench, last relaxed in r²SCAN+rVV10 by our DFT code.", "cubic_cell_side_angstrom": 10.747, "positions_angstrom": {"Hf": [[6.96, 6.64, 9.7], [9.83, 1.58, 9.49], [5.0, 3.72, 8.17], [8.81, 10.43, 6.26], [2.99, 1.5, 7.03], [1.13, 6.21, 10.65], [6.86, 3.56, 10.63], [9.0, 6.19, 1.64], [1.17, 9.44, 7.78], [9.85, 9.17, 0.07], [5.8, 0.48, 4.44], [7.42, 8.12, 4.61], [10.04, 7.05, 7.77], [0.38, 3.97, 7.45], [3.16, 1.75, 2.98], [10.44, 10.32, 3.19], [4.11, 8.36, 9.75], [9.35, 4.79, 4.76], [1.21, 7.12, 3.11], [7.92, 2.69, 7.04], [7.94, 0.85, 1.37], [4.99, 0.69, 10.35], [1.94, 0.01, 10.66], [6.69, 8.61, 1.58], [6.2, 5.57, 5.83], [6.49, 3.44, 3.29], [0.62, 2.11, 4.96]], "Lu": [[3.13, 9.07, 5.01], [2.65, 6.27, 7.48], [3.26, 4.59, 4.67], [4.05, 5.25, 1.06]], "O": [[3.01, 0.95, 9.04], [5.64, 7.52, 5.59], [4.36, 5.16, 6.73], [7.56, 7.14, 2.74], [2.7, 6.78, 4.38], [2.09, 10.48, 6.35], [8.13, 7.86, 0.23], [5.36, 4.95, 4.16], [9.79, 1.42, 2.26], [6.79, 4.44, 7.39], [2.37, 6.66, 1.52], [2.25, 9.12, 9.43], [3.18, 3.84, 2.65], [7.28, 1.1, 5.87], [3.14, 1.49, 0.89], [8.17, 6.82, 8.23], [2.67, 2.38, 5.05], [3.84, 9.92, 0.36], [9.01, 1.01, 7.74], [3.61, 8.29, 7.17], [0.9, 2.03, 10.38], [2.33, 4.43, 0.05], [4.78, 10.31, 6.01], [4.99, 2.25, 3.89], [10.21, 0.53, 5.02], [5.62, 7.6, 8.55], [5.94, 4.33, 1.59], [8.03, 5.27, 0.1], [9.77, 3.11, 5.92], [8.77, 9.71, 1.93], [4.81, 2.25, 6.89], [2.75, 3.48, 8.27], [8.53, 4.24, 2.64], [5.18, 10.05, 8.8], [1.66, 4.7, 6.09], [4.54, 2.82, 10.03], [5.63, 5.05, 9.77], [0.72, 5.55, 8.68], [8.01, 6.33, 5.21], [7.5, 3.82, 5.07], [5.37, 7.45, 0.52], [3.91, 10.69, 3.62], [6.75, 2.48, 8.85], [10.6, 4.8, 0.98], [0.99, 2.02, 7.07], [3.01, 6.63, 9.64], [9.98, 5.48, 6.54], [7.26, 1.43, 3.21], [6.25, 1.88, 0.83], [1.19, 8.99, 3.72], [9.08, 9.21, 4.5], [1.31, 1.04, 3.31], [9.45, 3.34, 8.51], [0.58, 10.0, 1.2], [0.26, 10.52, 9.35], [7.22, 9.19, 6.43], [6.42, 10.27, 0.6], [0.07, 3.56, 3.6], [8.73, 2.6, 0.36], [1.13, 7.66, 6.9], [8.77, 0.09, 10.36], [10.22, 6.19, 3.51], [10.71, 7.74, 9.59], [6.31, 9.43, 3.44], [9.9, 9.11, 7.36], [10.6, 7.41, 1.29]], "Ti": [[5.42, 8.98, 7.15], [10.0, 3.28, 1.93], [2.62, 2.84, 10.06]]}}, "density": {"method": "The volume that VASP's r²SCAN+rVV10 gave after the learned potential's quench.", "known_error": "It was 4% from the measured density (root mean square) in 45 oxide glasses and dense films.", "g_per_cm3": 8.99}, "thermal_conductivity": {"method": "Calculated by the harmonic theory of Allen and Feldman, in r²SCAN+rVV10 without spin, by our plane-wave PAW DFT code. That relaxed the cell's atoms again at its volume, to 0.003 eV/Å, and found its force constants by perturbation theory, at 500 eV and Γ. They were interpolated to 4×4×4 wavevectors, with the long-ranged forces of the Born charges. A mode's diffusivity sums its couplings to the others by the heat flux, and we gave that sum's delta function a Gaussian's standard deviation of 1.1 meV, which is four spacings of the lower half of the modes. The modes have Bose–Einstein statistics, and the structure is frozen at every temperature. Anharmonicity, the long free paths of sound waves, any electrons' heat and a film's interfaces are left out.", "known_error": "It usually reads low, and it failed its check on films. For about 55 bulk oxide glasses at room temperature, it gave a median 0.8 of the measured value, and 0.65 to 1.1 for eight in ten. About a quarter of those were measured as diffusivities, which we multiplied by our own heat capacities. For 19 oxide and nitride films the median was 0.8 too, but that range was 0.5 to 1.6, and it predicted the changes between one laboratory's films no better than assuming none. In–Zn and In–Ga–Zn oxides read 0.45 to 0.75, and no oxide of Hf or Zr could be checked. Other temperatures are nearly unchecked, and the cold values can be much lower still, as Si₃N₄'s was at 100 K.", "at_300_k_w_per_m_k": 0.773, "along_x_y_and_z_at_300_k_w_per_m_k": [0.778, 0.812, 0.728], "by_temperature_w_per_m_k": {"100 K": 0.375, "150 K": 0.519, "200 K": 0.631, "250 K": 0.713, "300 K": 0.773, "400 K": 0.846, "500 K": 0.887, "600 K": 0.912}}, "dielectric_response": {"method": "Perturbation theory in r²SCAN+rVV10 by our DFT code, on a shifted 2×2×2 mesh, with the ions' part from the harmonic modes at Γ. One soft mode can dominate that part in a cell.", "known_error": "These weren't themselves checked against measurements. In 356 oxide cells both constants were a median 2% above those of a method in VASP, whose static constant erred by about 25% against measured oxides. That one was 1.6 to 1.8 times too high for five of nine films with much La or Zr, and only 0.4 to 0.6 of the four highest measured constants, those of Nb₂O₅, SrTa₂O₆, LaLuO₃ and a bismuth borate.", "electronic_dielectric_constant": 4.39, "static_dielectric_constant": 19.7, "mean_born_charges_e": {"Hf": 4.96, "Lu": 3.89, "O": -2.49, "Ti": 4.92}}, "notes_on_the_results": {"remarks": ["1 of the 6 melts showed Bragg peaks at first, and ended amorphous only when cooled again, faster.", "One melt gave no relaxation. The relaxation stalled."]}, "run_times": ["r²SCAN+rVV10 relaxation, perturbation theory with a field and Allen–Feldman sums in our DFT code (100 atoms): 1,005 s on 16 vCPUs (AMD EPYC)."]}